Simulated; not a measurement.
{"formula": "CoI2", "space_group": "P-3m1", "property": "an insulator's band gap by Slater's half-occupation idea, a semilocal stand-in for GW", "method": {"name": "the DFT-1/2 method, starting from the crystal as relaxed in r²SCAN+U+rVV10 (U = 2.3 eV on Co)", "program": "VASP 6.6.1; Quantum ESPRESSO 7.5 for the free atoms' tabulated potentials", "run_in": "PBEsol-1/2", "in_general": "Ferreira, Marques and Teles's method (2008) adds to PBEsol the change in an atom's potential on losing half an electron, cut off to give the widest gap. It is self-consistent, without spin–orbit coupling. Against Tran and Blaha's measured gaps (2017), ours average 0.3 eV too wide for 32 semiconductors (at worst 1.0), and too narrow for five wide-gap oxides (0.5), seven wide-gap halides (1.0), and copper(I) oxide and halides (0.9). Quantum ESPRESSO's atomic code gives that change in the potential, and VASP the levels. Our own scripts trim the change, add it to the PAW data, choose the shells and radii, and find the band edges.", "caveats": ["The method is poor for magnets. In our tests the gaps of Fe₂O₃, MnO and NiO lay 0.6, 1.6 and 3.3 eV under the measured ones, Cr₂O₃'s wasn't widened, and CoO's and EuO's stayed closed. Both spins have the same correction here, but Doumont, Tran and Blaha (2019) did little better on the first five with one that depends on the spin. It can also err the other way: ferromagnetic GdN got a least direct gap of 1.9 eV, for a measured optical gap of 0.9 (Trodahl et al., 2007).", "Its base functional and its rule for d shells were kept here partly because the alternatives overshot measured gaps further, and this crystal may have been among those compared."]}, "notes": ["In plain PBEsol, the valence top's projection on the atoms' orbitals is 64% Co d and 35% I p. Half an electron was taken from each of Co 3d and I 5p.", "The method is poor for magnets. In our tests the gaps of Fe₂O₃, MnO and NiO lay 0.6, 1.6 and 3.3 eV under the measured ones, Cr₂O₃'s wasn't widened, and CoO's and EuO's stayed closed. Both spins have the same correction here, but Doumont, Tran and Blaha (2019) did little better on the first five with one that depends on the spin. It can also err the other way: ferromagnetic GdN got a least direct gap of 1.9 eV, for a measured optical gap of 0.9 (Trodahl et al., 2007)."], "caution": "Some of these results are doubtful; see the notes after them.", "structure": {"cell": {"a": 4.039, "c": 6.642}, "sites": [["Co", "1a", 0, 0, 0], ["I", "2d", "1/3", "2/3", 0.2357]], "relaxed_in": "r²SCAN+U+rVV10 (U = 2.3 eV on Co)", "starting_structure": "a calculated one from the Materials Project"}, "values": {"band_gap_in_PBEsol-1/2_in_eV": 0.32, "excess_of_the_least_direct_gap_over_the_band_gap_in_PBEsol-1/2_in_eV": 0.03}, "notes_on_the_results": {"notes": ["Band gap in PBEsol-1/2, by VASP, on the structure and in the magnetic order that r²SCAN+U+rVV10 gave: 0.32 eV, indirect. The least direct gap is 0.35 eV. That is in the zone of the magnetic cell, which is twice as large as the crystal's primitive cell and folds its bands. It began from free atoms with the ground state's moments, so a shell that has a choice of orbitals may have filled others than the ground state's.", "The radii were scanned on a coarser k-mesh, where plain PBEsol gives no gap, and its bands overlap by at least 0.08 eV. With Co 3d's potential cut off at 0.46, 0.53 and 0.63 Å, the gap is 0.31, 0.31 and 0.31 eV, against 0.30 without it, so 0.53 Å was taken. With I 5p's potential cut off at 1.73, 2.03 and 2.37 Å, the gap is 0.29, 0.31 and 0.29 eV, against 0.00 without it, so 2.03 Å was taken.", "With the correction, the projection is 96% Co d at the valence top, and 99% Co d at the conduction bottom. Both edges have much Co d in them. The correction lowers all of a shell's orbitals alike, so the method is unreliable for such a gap.", "Band gap in r²SCAN+U+rVV10 itself, by our DFT code in the ground state: 2.00 eV, indirect.", "Moments within atomic spheres in PBEsol-1/2: Co 2.53 μB (r²SCAN+U+rVV10 has 2.62)."], "on_the_method": {"caveats": ["The least direct gap is 0.35 eV. That is in the zone of the magnetic cell, which is twice as large as the crystal's primitive cell and folds its bands. It began from free atoms with the ground state's moments, so a shell that has a choice of orbitals may have filled others than the ground state's.", "With the correction, the projection is 96% Co d at the valence top, and 99% Co d at the conduction bottom. Both edges have much Co d in them. The correction lowers all of a shell's orbitals alike, so the method is unreliable for such a gap."]}}, "run_times": {"this_calculation": ["VASP, PBEsol-1/2 ground state and band-edge search, with the coarser runs that choose the correction (6 atoms, 72 k-points, spin-polarised): 8.0 min on 16 vCPUs (Intel Xeon)."]}}